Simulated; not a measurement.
{"formula": "Tl2Mg3Cl8", "space_group": "C2/m", "property": "refractive index and optical absorption", "method": {"name": "r²SCAN with spin–orbit coupling, by independent particles, with the shift that would give HSE06's gap without the coupling, and without excitons, local fields or phonons", "program": "dft", "known_error": "In our tests it missed 15 measured gaps of compounds of Tl, Pb or Bi by 0.4 eV on average, mostly too low, and eight refractive indices were 4% too high."}, "notes": ["Each transition is smeared by 0.1 eV, which limits how well an onset is placed.", "In our tests on five halides of Tl or Pb, HSE06's gap with the coupling was 0.4 to 1.0 eV narrower than the measured one.", "The remaining notes are on the crystal's structure and ground state.", "Without spin–orbit coupling, the gap in r²SCAN+rVV10 of a halide of Tl or Pb is typically about 10% too narrow.", "With spin–orbit coupling a gap in r²SCAN+rVV10 is usually too narrow, so it needn't be nearer the real one than the gap without."], "values": {"refractive_index_at_long_wavelengths": 1.79, "electronic_permittivity": 3.2, "refractive_index_at_589_nm": 1.83, "refractive_index_at_589_nm_by_polarisation": {"along b": 1.8, "along c": 1.81, "perpendicular to the bc plane": 1.87}, "birefringence_at_long_wavelengths": 0.061, "birefringence_at_589_nm": 0.068, "abbe_number": 30, "onset_of_direct_absorption_at_1_per_μm_eV": 5.02, "onset_above_band_gap_eV": 0.18, "onset_of_direct_absorption_at_10_per_μm_eV": 5.16, "direct_absorption_at_589_nm_per_μm": 0, "efficiency_of_an_ideal_solar_cell_0.5_μm_thick_by_direct_absorption_percent": 0.0}, "structure": {"cell": {"a": 15.275, "b": 7.413, "c": 6.427, "beta": 106.9}, "sites": [["Tl", "4i", 0.266, 0, 0.836], ["Mg", "2a", 0, 0, 0], ["Mg", "4h", 0, 0.2594, 0.5], ["Cl", "4i", 0.0942, 0, 0.3963], ["Cl", "4i", 0.3968, 0, 0.5525], ["Cl", "8j", 0.0921, 0.2343, 0.8878]], "relaxed_in": "r²SCAN+rVV10", "starting_structure": "a calculated one from the Alexandria database"}, "ground_state": {"method": "r²SCAN+rVV10", "program": "dft", "energy_above_hull_meV_per_atom": 40, "magnetic_order": "none"}, "notes_on_the_results": {"notes": ["Every transition is moved up by 0.59 eV, which without the coupling would make the least direct gap 5.36 eV, as in HSE06. The coupling narrows r²SCAN's least direct gap by 0.41 eV, to 4.36 eV, which the shift makes 4.95 eV. It narrows r²SCAN's band gap by 0.29 eV, and the same change turns the 5.12 eV in HSE06 into 4.83 eV.", "The polarisations' onsets lie close together: their spread, from where one reaches 1 per μm to where all do, is 0.04 eV.", "Up to 12 eV, the mean ε₂, smoothed by 0.1 eV, has peaks of 2.5 at 5.4 eV, 3.5 at 6.5 eV, 3.9 at 7.6 eV and 4.3 at 11.4 eV.", "Without the coupling, by the same functional and shift, absorption would reach 1 per μm at 5.36 eV, which is 0.24 eV above its band gap of 5.12 eV; the spread between polarisations would be 0.13 eV; the index at 589 nm would be 1.81; the Abbe number would be 33.2; a film's efficiency would be 0.0%."]}, "run_times": {"this_property": ["r²SCAN single point, 2 runs (13 atoms): 11 s (120 k-points) and 15 s (30 k-points) on 4 vCPUs.", "r²SCAN single point with band energies, 2 runs (13 atoms, 30 k-points): 17 s (bands at 30 k-points) and 50 s (bands at 62 k-points) on 4 vCPUs (Intel Xeon).", "r²SCAN single point with band energies (13 atoms, 30 k-points, bands at 36 k-points): 5 s on 16 vCPUs (AMD EPYC).", "HSE06 single point with band energies (13 atoms, 16 k-points, bands at 6 k-points): 16 s on 16 vCPUs (AMD EPYC).", "r²SCAN+SOC single point with band energies (13 atoms, 30 k-points, with a search for the band edges over many further k-points): 20 s on 16 vCPUs (Intel Xeon).", "r²SCAN+SOC single point with independent-particle optics (13 atoms, 32 k-points, 864-point k-mesh for the optics, 238 bands): 12 min on 16 vCPUs (Intel Xeon).", "r²SCAN single point with independent-particle optics (13 atoms, 32 k-points, 864-point k-mesh for the optics, 119 bands): 78 s on 16 vCPUs (Intel Xeon).", "r²SCAN single point with independent-particle optics (13 atoms, 48 k-points, 119 bands, k·p interpolation between the k-points): 60 s on 4 vCPUs (Intel Xeon).", "Together these used 3.9 vCPU-hours."]}}